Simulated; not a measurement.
{"formula": "Cu3Sn(PO4)4", "space_group": "Pm", "property": "band gap", "method": {"name": "HSE06, without phonons or spin–orbit coupling, but for the values that name the coupling", "program": "dft", "known_error": "In our tests on nine magnetic oxides of copper, HSE06's gap was always wider than the measured one, by 1.4 eV on average."}, "notes": ["Whether the gap is direct is judged in the zone of the magnetic cell, which is twice as large as the crystal's primitive cell and folds its bands.", "HSE06 can hold up moments and open a false gap in a compound of more than divalent copper that is really a metal.", "That is with the moments along c, and is only an estimate, since a magnet's band edges may be other states in the two methods.", "The remaining notes are on the crystal's structure and ground state.", "r²SCAN can choose the wrong magnetic order, or give one to a crystal that really has none."], "values": {"band_gap_eV": 1.45, "gap_type": "indirect", "least_direct_gap_eV": 1.55, "band_gap_with_spin_orbit_eV": 1.44, "sizes_of_the_largest_moments_within_atomic_spheres_μB": {"Cu": 0.76}}, "structure": {"cell": {"a": 5.027, "b": 5.987, "c": 9.917, "beta": 92.35}, "sites": [["Cu", "1a", 0, 0, 0], ["Cu", "1a", 0.243, 0, 0.4977], ["Cu", "1b", 0.5023, 0.5, 0.8861], ["Sn", "1b", 0.8362, 0.5, 0.403], ["P", "1a", 0.4342, 0, 0.8051], ["P", "1a", 0.8019, 0, 0.2883], ["P", "1b", 0.2995, 0.5, 0.59], ["P", "1b", 0.961, 0.5, 0.0789], ["O", "1a", 0.0993, 0, 0.3221], ["O", "1a", 0.1347, 0, 0.8309], ["O", "1a", 0.4632, 0, 0.6527], ["O", "1a", 0.76, 0, 0.1345], ["O", "1b", 0.031, 0.5, 0.2321], ["O", "1b", 0.2631, 0.5, 0.7407], ["O", "1b", 0.5934, 0.5, 0.5608], ["O", "1b", 0.6564, 0.5, 0.0583], ["O", "2c", 0.0946, 0.299, 0.0132], ["O", "2c", 0.1354, 0.3084, 0.5175], ["O", "2c", 0.5842, 0.2, 0.8712], ["O", "2c", 0.6602, 0.2052, 0.3507]], "relaxed_in": "r²SCAN", "starting_structure": "a calculated one from the Materials Project"}, "ground_state": {"method": "r²SCAN", "program": "dft", "energy_above_hull_meV_per_atom": 80, "band_gap_eV": 0.32, "band_gap_with_spin_orbit_eV": 0.31, "magnetic_order": "antiferromagnetic"}, "notes_on_the_results": {"notes": ["The gap with spin–orbit coupling is HSE06's, less the 0.01 eV that the coupling takes from the gap in r²SCAN on this structure."]}, "run_times": {"this_property": ["HSE06 single point with band energies (48 atoms, 16 k-points, bands at 4 k-points, spin-polarised): 2.9 min on 32 vCPUs (AMD EPYC)."]}}